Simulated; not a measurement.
{"formula": "SiO2", "space_group": "P3_221", "property": "a calculation that gave no result", "of": {"calculation": "the study of a defect in HSE06", "settings": {"put": "Er", "on": "Si", "light": true}}, "method": {"name": "the study of a defect in HSE06, for the crystal as relaxed in r²SCAN", "program": "VASP 6.6.1"}, "notes": ["The remaining notes are on the crystal's structure and ground state.", "The gap in r²SCAN is typically 20 to 30% too narrow, by our tests."], "structure": {"cell": {"a": 4.923, "c": 5.418}, "sites": [["Si", "3a", 0.4693, 0, "2/3"], ["O", "6c", 0.1448, 0.7315, 0.5483]], "relaxed_in": "r²SCAN", "starting_structure": "a measured one from the Crystallography Open Database"}, "ground_state": {"method": "r²SCAN", "program": "our DFT code", "energy_above_hull_meV_per_atom": 0, "magnetic_order": "none"}, "notes_on_the_results": {"notes": ["Not enough of the hybrid's runs finished soundly to give an energy."]}, "run_times": {"this_calculation": ["Our DFT code, r²SCAN single point (9 atoms, 5×5×5 k-mesh): 3 s on 4 vCPUs (AMD EPYC).", "Our DFT code, HSE06 single point with band energies (9 atoms, 4×4×4 k-mesh, bands at 3 k-points): 11 s on 16 vCPUs (AMD EPYC).", "Our DFT code, r²SCAN single point with band energies (9 atoms, 180 k-points, bands at 4 k-points): 4 s on 4 vCPUs (AMD EPYC).", "Our DFT code, r²SCAN DFPT Γ-point phonons, permittivity and Born charges with their ground state (9 atoms, 5×5×5 k-mesh, further k-points of its own for the field's response): 11 s on 16 vCPUs (AMD EPYC).", "pydefect, finite-size charge corrections, 37 runs: 2 to 4 s each on 4 vCPUs (AMD EPYC), summing to 99 s."]}}